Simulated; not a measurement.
{"formula": "MoPt6Cu", "space_group": "P4/mmm", "property": "electric field gradients and quadrupole couplings", "method": {"name": "r²SCAN", "program": "dft", "known_error": "In our tests on 74 crystals, none a known magnet or with a U, 83 quadrupole couplings lay typically 10% from the measured ones, but small ones can be far off, and in four salts with nearly degenerate d orbitals Fe's Mössbauer splittings were mostly 1.6 to 3 times too large."}, "notes": ["Spin–orbit coupling is left out, which can move the gradients at and beside Pt. In our tests it moved some heavy elements' by next to nothing, and Bi's in Bi₂Se₃ by over half.", "The gradients are those of the magnetic state, whose order, uneven filling of the orbitals or slight distortion can give a site a gradient or an asymmetry that the structure's symmetry forbids."], "caution": "Some of these results are doubtful; see the notes after them.", "structure": {"cell": {"a": 3.919, "c": 7.71}, "sites": [["Mo", "1a", 0, 0, 0], ["Pt", "1c", 0.5, 0.5, 0], ["Pt", "1d", 0.5, 0.5, 0.5], ["Pt", "4i", 0, 0.5, 0.2492], ["Cu", "1b", 0, 0, 0.5]], "relaxed_in": "r²SCAN", "starting_structure": "a calculated one from the Open Quantum Materials Database"}, "values": {"sites": null}, "ground_state": {"method": "r²SCAN", "program": "dft", "energy_above_hull_meV_per_atom": 19, "magnetic_order": "antiferromagnetic", "kind_of_order_is_decided_in_this_method": false}, "notes_on_the_results": {"notes": ["The gradients are for atoms at rest. Vzz is the tensor's principal value of largest size, in 10²¹ V/m², and η its asymmetry. A site's number counts its element's sites in the structure's order. None is given as a value, since a gradient at Pt didn't settle.", "At Pt1, Vzz = −4.61 along c and η = 0.", "The gradient at Pt2 didn't settle, since its Vzz of about −0.82 changes by 0.27 on a coarser mesh of k-points.", "At Pt3, Vzz = −6.97 at right angles to c and η = 0.18.", "By Löwdin's projections, Pt1's d orbitals hold 8.89 electrons, and dxy + dx²−y² − (dxz + dyz)/2 − dz² is −0.06, with z along the axis of Vzz; Pt3's d orbitals hold 8.93 electrons, and dxy + dx²−y² − (dxz + dyz)/2 − dz² is +0.01, with z along the axis of Vzz. These counts move charge from anions to cations, so they compare only between sites with like neighbours, and to about 0.03 electron. A positive imbalance makes Vzz more positive, but uneven p orbitals, which aren't counted, often outweigh it.", "Vzz at other sites: Mo +1.48, Cu +2.48.", "At another element's site that isn't called unsure, a coarser mesh of k-points may change the gradient by up to a quarter, or by 0.04 × 10²¹ V/m² where it is small.", "The remaining notes are on the crystal's structure and ground state.", "The crystal lies 19 meV per atom above another structure of this formula, one built by analogy with a form of UPt₆Cu, in space group P4/mmm too but with its atoms arranged differently.", "The magnetic order is undecided, since the lowest states are too close to rank with confidence. DFT often gives a metal weak moments that the real one lacks, so this one's may not be real."]}, "run_times": {"this_property": ["r²SCAN single point with electric field gradients, 2 runs (16 atoms, spin-polarised, 800 eV cutoff): 77 s (392 k-points) and 1.7 min (768 k-points) on 16 vCPUs (AMD EPYC).", "r²SCAN single point (16 atoms, 392 k-points, spin-polarised): 52 s on 16 vCPUs (AMD EPYC).", "Together these used 61 vCPU-minutes."]}}